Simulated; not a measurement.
{"formula": "Zr4Au3", "space_group": "I4/mmm", "property": "Mössbauer parameters", "of": {"nucleus": "197Au"}, "method": {"name": "r²SCAN", "program": "dft", "known_error": "Those of linear gold(I) were 11 to 38% too small, and those of square-planar gold(III) up to 1.9 mm/s off, most of all where the measured one is near zero."}, "notes": ["Spin–orbit coupling is left out, which can move the gradients at and beside Au. In our tests it moved some heavy elements' by next to nothing, and Bi's in Bi₂Se₃ by over half.", "The line was fitted to shifts from −1.47 to +2.45 mm/s, so one outside that range may be further off."], "structure": {"cell": {"a": 3.461, "c": 23.903}, "sites": [["Zr", "4e", 0, 0, 0.1549], ["Zr", "4e", 0, 0, 0.427], ["Au", "2a", 0, 0, 0], ["Au", "4e", 0, 0, 0.2841]], "relaxed_in": "r²SCAN", "starting_structure": "a calculated one from the Alexandria database"}, "values": {"sites": {"Au1": {"isomer_shift_mm_per_s": null, "quadrupole_splitting_mm_per_s": -2.77, "Vzz_1e21_V_per_m2": -26.1, "asymmetry": 0, "Vzz_axis": "along c"}, "Au2": {"isomer_shift_mm_per_s": null, "quadrupole_splitting_mm_per_s": -1.89, "Vzz_1e21_V_per_m2": -17.8, "asymmetry": 0, "Vzz_axis": "along c (towards a neighbouring Zr)"}}}, "ground_state": {"method": "r²SCAN", "program": "dft", "energy_above_hull_meV_per_atom": 21, "magnetic_order": "none"}, "notes_on_the_results": {"notes": ["The parameters are for atoms at rest. Velocities are for the γ ray of 77.3 keV. The splitting has the sign of eQVzz, for the ground level's tabulated quadrupole moment Q of +547 mb (Stone, IAEA, INDC(NDS)-0833, 2021). A site's number counts its element's sites in the structure's order.", "At Au1 the isomer shift comes out as +5.62 mm/s.", "At Au2 the isomer shift comes out as +5.12 mm/s.", "By Löwdin's projections in the DFT code, Au1's d orbitals hold 9.56 electrons, and dxy + dx²−y² − (dxz + dyz)/2 − dz² is −0.01, with z along the axis of Vzz; Au2's d orbitals hold 9.57 electrons, and dxy + dx²−y² − (dxz + dyz)/2 − dz² is +0.02, with z along the axis of Vzz. These counts move charge from anions to cations, so they compare only between sites with like neighbours, and to about 0.03 electron. A positive imbalance makes Vzz more positive, but uneven p orbitals, which aren't counted, often outweigh it.", "The isomer shift is against a source in Pt, from the density at the nucleus by a straight line that is fitted to the measured shifts of 12 sites. It misses those by nearly a fifth of their range, so the shift isn't given as a value."]}, "run_times": {"this_property": ["r²SCAN single point with electric field gradients (7 atoms, 3,125 k-points): 1.9 min on 4 vCPUs (Intel Xeon).", "r²SCAN single point with electric field gradients on a coarser k-mesh as a check (7 atoms, 1,323 k-points): 53 s on 4 vCPUs (Intel Xeon).", "r²SCAN single point (7 atoms, 675 k-points): 19 s on 4 vCPUs (AMD EPYC).", "Together these used 12 vCPU-minutes."]}}